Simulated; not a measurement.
{"formula": "SrSnN2", "space_group": "I-42d", "property": "relaxed structure and formation energy", "method": {"name": "r²SCAN", "program": "dft", "known_error": "On compounds other than oxides and halides in our tests, it missed measured formation enthalpies by 0.06 eV per atom and volumes by 1.6% on average. Its competing phases and elements may have used any of our builds. Put on one zero, their energies agreed within 0.13 meV per atom in nine of ten, but about one magnetic run in fifty ended in another state."}, "notes": ["A learned potential took the relaxation's first steps, and DFT finished it. No distortion of lower symmetry was looked for, except any that an order of spins or orbitals brings, so the crystal may be unstable against one.", "The values with spin–orbit coupling rest on a further run, with no atom moved. All the others leave it out.", "The hull is built from a list of measured and predicted phases of these elements, in the same method. Most of those were relaxed by a learned potential and then loosely by DFT, which in a few left the potential's cell as it was.", "The formation energy is relative to fcc Sr (ferromagnetic in r²SCAN, unlike the real metal; the moments lower that metal by about 8 meV per Sr atom), grey Sn and N₂ molecules.", "The gap in r²SCAN is typically 20 to 30% too narrow, by our tests."], "caution": "Some of these results are doubtful; see the notes after them.", "structure": {"cell": {"a": 5.926, "c": 7.742}, "sites": [["Sr", "4a", 0, 0, 0], ["Sn", "4b", 0, 0, 0.5], ["N", "8d", 0.3167, 0.25, 0.125]], "relaxed_in": "r²SCAN", "before_relaxation": {"source": "a calculated one from the Alexandria database", "space_group": "I-42d", "cell": {"a": 5.96, "c": 7.894}, "sites": [["Sr", "4a", 0, 0, 0], ["Sn", "4b", 0, 0, 0.5], ["N", "8d", 0.3148, 0.25, 0.125]]}}, "values": {"formation_energy_eV_per_atom": -0.49, "energy_above_hull_meV_per_atom": 0, "cohesive_energy_eV_per_atom": 4.15, "band_gap_eV": 1.59, "gap_is_direct": true, "least_direct_gap_eV": 1.59, "density_g_per_cm3": 5.72, "volume_Å3_per_atom": 16.99, "magnetic_order": "none", "formation_energy_with_spin_orbit_eV_per_atom": -0.487, "band_gap_with_spin_orbit_eV": 1.59, "least_direct_gap_with_spin_orbit_eV": 1.59, "dimensions_of_bonding": 3, "is_polar": false, "nearest_neighbours_Å": {"Sn–N": 2.08, "Sr–N": 2.58}, "neighbours": {"Sr": "8 N (4 at 2.58 and 4 at 3.44 Å)", "Sn": "4 N at 2.08 Å [SnN₄ tetrahedron, angles 103 to 124°]", "N": "2 Sn at 2.08 Å (117° apart) and 4 Sr (2 at 2.58 and 2 at 3.44 Å)"}, "shortest_distances_of_other_pairs_Å": {"Sr–Sr": 3.54, "Sr–Sn": 3.54, "Sn–Sn": 3.54}, "lowest_mixture_of_other_formulas": [{"formula": "SrN2", "space_group": "I4/mmm", "share_of_atoms": 0.75, "formation_energy_eV_per_atom": -0.654, "structure_is_from": "the Materials Project"}, {"formula": "Sn", "share_of_atoms": 0.25}], "energy_above_that_mixture_meV_per_atom": 0}, "notes_on_the_results": {"notes": ["In a separate calculation of its elastic constants at 0 K, a strain lowered the structure's energy, so it came out mechanically unstable. These values are for it undistorted.", "Through its 8 N, Sr shares faces with 4 Sr, edges with 6 Sn, and corners with 12 Sr and 4 Sn. Through its 4 N, Sn shares edges with 6 Sr, and corners with 4 Sr and 4 Sn (Sn–N–Sn 117°).", "Another structure of this formula, one from our own calculations in space group P2_12_12_1, lies 3 meV per atom below the crystal, which counts as a tie, and its volume is about 2% smaller.", "The relaxed crystal is itself among the listed phases, one from our own calculations.", "No moments survive from a start with parallel spins.", "The band gap is direct, at Γ."]}, "run_times": {"relaxation_and_ground_state": ["The learned potential PET-MAD, first guess at the structure, which DFT may not use (8 atoms): 19 s on 4 vCPUs (AMD EPYC).", "r²SCAN single point, 3 runs (8 atoms): from 7 s (75 k-points, spin-polarised) to 10 s (7×7×7 k-mesh) on 4 vCPUs (AMD EPYC), summing to 24 s.", "r²SCAN relaxation (8 atoms, 75 k-points, 6 steps): 12 s on 4 vCPUs (AMD EPYC).", "r²SCAN single point with band energies, 2 runs (8 atoms, 75 k-points): 6 s (bands at 3 k-points) and 11 s (bands at 56 k-points) on 4 vCPUs (AMD EPYC).", "r²SCAN+SOC single point with band energies (8 atoms, 75 k-points, bands at 8 k-points): 16 s on 4 vCPUs (AMD EPYC).", "Together these used 5.9 vCPU-minutes."]}}